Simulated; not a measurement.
{"material": "amorphous La₀.₉Ti₀.₁O₁.₅₅ on SiGe", "family": "amorphous insulators on silicon, germanium and other cubic channels", "design": {"channel": "SiGe", "host": "La", "guest": "Ti", "share": 0.1, "nitrogen": 0}, "what": "one periodic stack of amorphous La₀.₉Ti₀.₁O₁.₅₅ and SiGe(001), with two interfaces", "formula": "La38Ti4Ge44O81Si44", "method": "A stack is periodic, with two abrupt interfaces on SiGe(001), and has no native oxide, interlayer, hydrogen or fixed charge. The insulator has just enough extra anions to take the electrons of the faces' cut bonds. The channel is an unstrained, ordered cell of eight atoms, and not a random alloy. The insulator was melted and quenched between the faces by the learned potential PET-MAD, with every mass set to 25 u, under restraints that keep the channel whole, its back bonds free of anions, the anions apart and the film unpolarised. Then r²SCAN relaxed it for up to about eight steps at one k-point, with the channel's inner planes held, and lined up the two sides by the potentials at their atoms. The insulator's edges are medians over 6 cells of the glass alone, which PET-MAD quenched and r²SCAN relaxed. They are from PBE0 with 1/ε∞ of exact exchange, in one snapshot of PET-MAD's zero-point and 300 K vibrations. The channel's edges are HSE06's at r²SCAN's lattice, with the valence edge raised as spin–orbit coupling raises r²SCAN's. The code is our DFT code, but for the channel's lattice and spin–orbit shift and the glass's ε∞, which are VASP's.", "check_against_measurements": {"summary": "This method failed its check, against internal photoemission from one group on 12 channels and photoemission from seven groups on silicon. Between channels, a change in the insulator's conduction edge over the channel's valence edge was 0.68 eV off (root mean square), where 0.5 was allowed and predicting no change gives 0.70. A change of insulator was 0.69 eV off for electrons, against 0.64, and 0.87 for holes, against 0.92. Without silica, both were about twice as far off as predicting no change. Against internal photoemission, the conduction edges of insulators other than silica lay 0.5 eV too low on silicon, on average, and 0.5 eV too high on germanium. Barriers for holes were 0.7 eV too high on average, and Al₂O₃'s and HfO₂'s on silicon 0.9 to 2.3 eV too high. Nine of the alloy channels weren't compared, SiGe among them. The channel's gap, which the barrier for electrons subtracts, is unchecked, as are the density, the permittivity and the bonds.", "properties": {}}, "caveats": ["The potential feels no long-range field, and it sets where the ions near the interface end up, and so the interface's dipole. Melting eight pairs again in r²SCAN moved their mean barriers by up to 0.7 eV, and the standard errors leave that out.", "A stack has a gap if r²SCAN gives it over 0.3 eV at its one k-point. The others are averaged in, and the mean is unsound if they are the majority.", "By our own rule, a cell is partly crystallised if its cations' strongest Bragg peak is over half a perfect crystal's. Glassy ones have 0.15 to 0.4 of it, and some lie between.", "The hybrid's gaps of these glasses can miss those of real films by about 2 eV either way. Silica's is 9.9 eV against a measured 8.9 (Afanas'ev and Stesmans, 2000)."], "this_stack": {"electron_barrier_ev": 2.873, "hole_barrier_ev": 1.358, "r2scan_gap_at_one_k_point_ev": 0.368}, "mean_of_all_stacks": {"electron_barrier_ev": 2.375, "hole_barrier_ev": 1.857, "percent_with_a_gap": 90.0}, "partly_crystallised": false, "strongest_bragg_peak_of_the_cations": 0.276, "mean_atom_of_the_channel_faces": {"bonds_to_insulator_anions": 1.938, "bonds_to_insulator_cations": 0.0, "bonds_along_the_face": 0.0, "share_with_under_four_bonds": 0.062}, "largest_force_left_ev_angstrom": 0.952, "quench_ps": 13.8, "structure_from_learned_potential": {"lattice_angstrom": [[11.106, 0.0, 0.0], [0.0, 11.106, 0.0], [0.0, 0.0, 31.975]], "sites_fractional": [["Si", 0.0317, 0.0122, 0.4341], ["Ge", 0.2249, 0.2358, 0.4263], ["Si", 0.9905, 0.4861, 0.4349], ["Ge", 0.2615, 0.7625, 0.4432], ["Si", 0.4693, 0.9851, 0.4348], ["Ge", 0.7806, 0.2691, 0.4353], ["Si", 0.5164, 0.5245, 0.4354], ["Ge", 0.728, 0.7406, 0.4378], ["Si", 0.1113, 0.3783, 0.3869], ["Ge", 0.3752, 0.1206, 0.3877], ["Si", 0.1334, 0.8698, 0.3918], ["Ge", 0.3761, 0.6333, 0.3925], ["Si", 0.623, 0.3773, 0.3944], ["Ge", 0.8889, 0.1222, 0.3916], ["Si", 0.6153, 0.8798, 0.393], ["Ge", 0.8799, 0.6301, 0.3939], ["Si", 0.0001, 0.2478, 0.3453], ["Ge", 0.245, 0.998, 0.3458], ["Si", 0.0043, 0.7513, 0.3489], ["Ge", 0.2493, 0.5041, 0.3484], ["Si", 0.5055, 0.2513, 0.3489], ["Ge", 0.7472, 0.0019, 0.3498], ["Si", 0.5029, 0.7513, 0.3477], ["Ge", 0.7481, 0.5027, 0.3494], ["Si", 0.1223, 0.125, 0.3039], ["Ge", 0.3778, 0.375, 0.3039], ["Si", 0.1223, 0.625, 0.3039], ["Ge", 0.3778, 0.875, 0.3039], ["Si", 0.6223, 0.125, 0.3039], ["Ge", 0.8778, 0.375, 0.3039], ["Si", 0.6223, 0.625, 0.3039], ["Ge", 0.8778, 0.875, 0.3039], ["Si", 0.0027, 0.0, 0.2605], ["Ge", 0.2472, 0.25, 0.2605], ["Si", 0.0027, 0.5, 0.2605], ["Ge", 0.2472, 0.75, 0.2605], ["Si", 0.5027, 0.0, 0.2605], ["Ge", 0.7472, 0.25, 0.2605], ["Si", 0.5027, 0.5, 0.2605], ["Ge", 0.7472, 0.75, 0.2605], ["Si", 0.1223, 0.375, 0.2171], ["Ge", 0.3778, 0.125, 0.2171], ["Si", 0.1223, 0.875, 0.2171], ["Ge", 0.3778, 0.625, 0.2171], ["Si", 0.6223, 0.375, 0.2171], ["Ge", 0.8778, 0.125, 0.2171], ["Si", 0.6223, 0.875, 0.2171], ["Ge", 0.8778, 0.625, 0.2171], ["Si", 0.0027, 0.25, 0.1737], ["Ge", 0.2472, 0.0, 0.1737], ["Si", 0.0027, 0.75, 0.1737], ["Ge", 0.2472, 0.5, 0.1737], ["Si", 0.5027, 0.25, 0.1737], ["Ge", 0.7472, 0.0, 0.1737], ["Si", 0.5027, 0.75, 0.1737], ["Ge", 0.7472, 0.5, 0.1737], ["Si", 0.1223, 0.125, 0.1303], ["Ge", 0.3778, 0.375, 0.1303], ["Si", 0.1223, 0.625, 0.1303], ["Ge", 0.3778, 0.875, 0.1303], ["Si", 0.6223, 0.125, 0.1303], ["Ge", 0.8778, 0.375, 0.1303], ["Si", 0.6223, 0.625, 0.1303], ["Ge", 0.8778, 0.875, 0.1303], ["Si", 0.0026, 0.0011, 0.0847], ["Ge", 0.245, 0.2518, 0.0851], ["Si", 0.0016, 0.5024, 0.0868], ["Ge", 0.2476, 0.7487, 0.0855], ["Si", 0.5025, 0.0015, 0.0873], ["Ge", 0.7511, 0.2474, 0.0864], ["Si", 0.5041, 0.5008, 0.0855], ["Ge", 0.7479, 0.749, 0.0845], ["Si", 0.1155, 0.3784, 0.0419], ["Ge", 0.3848, 0.1306, 0.0432], ["Si", 0.1191, 0.8721, 0.0411], ["Ge", 0.3839, 0.6276, 0.0409], ["Si", 0.6285, 0.3755, 0.0435], ["Ge", 0.884, 0.1305, 0.0397], ["Si", 0.6188, 0.8779, 0.0426], ["Ge", 0.8854, 0.6267, 0.0407], ["Si", 0.9825, 0.2778, 0.9948], ["Ge", 0.266, 0.9889, 0.0021], ["Si", 0.0233, 0.7302, 0.9946], ["Ge", 0.236, 0.5141, 0.9994], ["Si", 0.5279, 0.2375, 0.0008], ["Ge", 0.7338, 0.0166, 0.9993], ["Si", 0.4822, 0.7757, 0.9976], ["Ge", 0.767, 0.4855, 0.9979], ["O", 0.3491, 0.852, 0.8267], ["La", 0.4905, 0.3207, 0.8058], ["O", 0.8792, 0.3741, 0.9764], ["La", 0.3562, 0.8573, 0.9052], ["O", 0.5315, 0.7346, 0.9522], ["O", 0.9356, 0.984, 0.839], ["O", 0.1339, 0.7154, 0.5748], ["O", 0.7555, 0.7784, 0.4905], ["O", 0.2773, 0.3505, 0.5587], ["O", 0.6646, 0.0595, 0.647], ["La", 0.874, 0.704, 0.7072], ["O", 0.938, 0.5597, 0.853], ["O", 0.692, 0.1037, 0.8278], ["O", 0.9588, 0.7758, 0.9524], ["O", 0.3429, 0.6448, 0.89], ["O", 0.5579, 0.6118, 0.7643], ["La", 0.7751, 0.4408, 0.5288], ["O", 0.1319, 0.3923, 0.8786], ["O", 0.1272, 0.1182, 0.4495], ["O", 0.3782, 0.6358, 0.5562], ["Ti", 0.2759, 0.6764, 0.5998], ["La", 0.8914, 0.3629, 0.7468], ["La", 0.1426, 0.605, 0.8975], ["O", 0.372, 0.8695, 0.9853], ["La", 0.488, 0.492, 0.9139], ["O", 0.3062, 0.3248, 0.6751], ["La", 0.001, 0.0722, 0.7071], ["La", 0.4705, 0.9872, 0.6243], ["La", 0.0325, 0.0118, 0.9152], ["La", 0.1609, 0.2827, 0.8112], ["O", 0.3166, 0.4237, 0.7826], ["O", 0.624, 0.3455, 0.6461], ["La", 0.7869, 0.861, 0.8006], ["O", 0.8452, 0.9709, 0.743], ["La", 0.3212, 0.1458, 0.7195], ["O", 0.8277, 0.6739, 0.6307], ["La", 0.605, 0.4371, 0.7113], ["O", 0.4701, 0.9427, 0.5492], ["O", 0.851, 0.1607, 0.8933], ["O", 0.7148, 0.5479, 0.9506], ["O", 0.4534, 0.9791, 0.699], ["O", 0.4352, 0.1693, 0.5863], ["La", 0.5444, 0.7614, 0.5342], ["La", 0.2567, 0.2498, 0.9176], ["O", 0.8418, 0.657, 0.7818], ["O", 0.9121, 0.5872, 0.5483], ["O", 0.9534, 0.9022, 0.5643], ["O", 0.7653, 0.0675, 0.5672], ["La", 0.9373, 0.113, 0.5344], ["O", 0.6362, 0.5809, 0.577], ["O", 0.012, 0.3688, 0.6462], ["O", 0.1493, 0.8524, 0.8905], ["O", 0.8004, 0.5017, 0.7031], ["O", 0.0713, 0.5453, 0.4709], ["La", 0.3113, 0.155, 0.528], ["La", 0.0029, 0.5578, 0.6166], ["O", 0.0657, 0.6251, 0.686], ["La", 0.6053, 0.1329, 0.5333], ["O", 0.6078, 0.3338, 0.5503], ["O", 0.3102, 0.6638, 0.7329], ["O", 0.6972, 0.3885, 0.7783], ["La", 0.142, 0.9013, 0.8152], ["La", 0.8091, 0.2486, 0.6311], ["Ti", 0.8521, 0.1285, 0.8384], ["O", 0.3016, 0.8133, 0.6324], ["O", 0.2788, 0.4615, 0.9493], ["La", 0.4773, 0.0071, 0.815], ["O", 0.0462, 0.2255, 0.9534], ["La", 0.9713, 0.7538, 0.516], ["O", 0.7684, 0.9643, 0.9489], ["La", 0.8082, 0.9201, 0.6226], ["La", 0.2643, 0.4921, 0.5077], ["O", 0.5079, 0.5132, 0.8446], ["La", 0.4842, 0.4017, 0.6004], ["La", 0.1179, 0.9397, 0.6092], ["O", 0.5105, 0.0768, 0.4704], ["O", 0.7634, 0.2156, 0.4867], ["Ti", 0.0088, 0.622, 0.8013], ["O", 0.6273, 0.1372, 0.9831], ["O", 0.7009, 0.3699, 0.8814], ["O", 0.2681, 0.2983, 0.4743], ["O", 0.972, 0.9576, 0.4754], ["O", 0.4337, 0.2886, 0.8773], ["O", 0.4922, 0.0106, 0.8868], ["O", 0.3854, 0.8764, 0.453], ["La", 0.2064, 0.476, 0.7123], ["O", 0.4786, 0.2944, 0.9579], ["O", 0.9296, 0.2637, 0.8197], ["La", 0.6169, 0.1772, 0.9032], ["O", 0.143, 0.1065, 0.5616], ["O", 0.2324, 0.0372, 0.9507], ["O", 0.0019, 0.8724, 0.6685], ["O", 0.6961, 0.8008, 0.6829], ["O", 0.882, 0.397, 0.4526], ["O", 0.8903, 0.3091, 0.5638], ["La", 0.366, 0.6271, 0.8071], ["La", 0.1728, 0.2637, 0.6223], ["O", 0.6151, 0.8115, 0.6013], ["O", 0.1528, 0.666, 0.8281], ["O", 0.5481, 0.6, 0.6609], ["O", 0.8271, 0.2079, 0.7048], ["O", 0.0365, 0.7686, 0.7683], ["O", 0.1288, 0.6326, 0.9796], ["O", 0.9528, 0.0912, 0.631], ["O", 0.5235, 0.2263, 0.738], ["O", 0.6208, 0.6202, 0.4512], ["O", 0.339, 0.159, 0.7963], ["La", 0.9066, 0.3711, 0.8925], ["O", 0.2078, 0.0773, 0.6569], ["La", 0.519, 0.7624, 0.7167], ["La", 0.7439, 0.7584, 0.9289], ["La", 0.7059, 0.5502, 0.8243], ["O", 0.1472, 0.1244, 0.87], ["O", 0.0528, 0.4933, 0.7714], ["O", 0.4504, 0.4819, 0.4771], ["Ti", 0.6618, 0.6658, 0.6254], ["La", 0.1801, 0.8031, 0.7054], ["O", 0.1041, 0.2527, 0.7403], ["La", 0.6583, 0.0678, 0.7193], ["O", 0.237, 0.5426, 0.6271], ["O", 0.6023, 0.8987, 0.7706], ["O", 0.1737, 0.9792, 0.7463], ["O", 0.7107, 0.7496, 0.8617]]}, "structure_after_r2scan": {"lattice_angstrom": [[11.106, 0.0, 0.0], [0.0, 11.106, 0.0], [0.0, 0.0, 31.975]], "sites_fractional": [["Si", 0.0316, 0.0069, 0.4363], ["Ge", 0.2236, 0.2329, 0.4266], ["Si", 0.9898, 0.4826, 0.4361], ["Ge", 0.2581, 0.7646, 0.4472], ["Si", 0.466, 0.9884, 0.4354], ["Ge", 0.7814, 0.2662, 0.4379], ["Si", 0.5123, 0.5212, 0.4366], ["Ge", 0.7263, 0.7368, 0.4382], ["Si", 0.1112, 0.3764, 0.3873], ["Ge", 0.3739, 0.1219, 0.3868], ["Si", 0.1315, 0.8665, 0.391], ["Ge", 0.3701, 0.6337, 0.3925], ["Si", 0.6232, 0.3744, 0.3947], ["Ge", 0.8862, 0.1182, 0.3924], ["Si", 0.6142, 0.8792, 0.394], ["Ge", 0.8788, 0.6273, 0.3941], ["Si", 0.9982, 0.2457, 0.3464], ["Ge", 0.2431, 0.9963, 0.3463], ["Si", 0.0022, 0.7496, 0.3489], ["Ge", 0.2483, 0.5021, 0.3485], ["Si", 0.505, 0.2512, 0.3486], ["Ge", 0.7454, 0.9993, 0.3499], ["Si", 0.5013, 0.7498, 0.3489], ["Ge", 0.7473, 0.5005, 0.35], ["Si", 0.1223, 0.125, 0.3039], ["Ge", 0.3778, 0.375, 0.3039], ["Si", 0.1223, 0.625, 0.3039], ["Ge", 0.3778, 0.875, 0.3039], ["Si", 0.6223, 0.125, 0.3039], ["Ge", 0.8778, 0.375, 0.3039], ["Si", 0.6223, 0.625, 0.3039], ["Ge", 0.8778, 0.875, 0.3039], ["Si", 0.0027, 0.0, 0.2605], ["Ge", 0.2472, 0.25, 0.2605], ["Si", 0.0027, 0.5, 0.2605], ["Ge", 0.2472, 0.75, 0.2605], ["Si", 0.5027, 0.0, 0.2605], ["Ge", 0.7472, 0.25, 0.2605], ["Si", 0.5027, 0.5, 0.2605], ["Ge", 0.7472, 0.75, 0.2605], ["Si", 0.1223, 0.375, 0.2171], ["Ge", 0.3778, 0.125, 0.2171], ["Si", 0.1223, 0.875, 0.2171], ["Ge", 0.3778, 0.625, 0.2171], ["Si", 0.6223, 0.375, 0.2171], ["Ge", 0.8778, 0.125, 0.2171], ["Si", 0.6223, 0.875, 0.2171], ["Ge", 0.8778, 0.625, 0.2171], ["Si", 0.0027, 0.25, 0.1737], ["Ge", 0.2472, 0.0, 0.1737], ["Si", 0.0027, 0.75, 0.1737], ["Ge", 0.2472, 0.5, 0.1737], ["Si", 0.5027, 0.25, 0.1737], ["Ge", 0.7472, 0.0, 0.1737], ["Si", 0.5027, 0.75, 0.1737], ["Ge", 0.7472, 0.5, 0.1737], ["Si", 0.1223, 0.125, 0.1303], ["Ge", 0.3778, 0.375, 0.1303], ["Si", 0.1223, 0.625, 0.1303], ["Ge", 0.3778, 0.875, 0.1303], ["Si", 0.6223, 0.125, 0.1303], ["Ge", 0.8778, 0.375, 0.1303], ["Si", 0.6223, 0.625, 0.1303], ["Ge", 0.8778, 0.875, 0.1303], ["Si", 0.0026, 0.9997, 0.0853], ["Ge", 0.2453, 0.2507, 0.0856], ["Si", 0.0013, 0.5005, 0.0873], ["Ge", 0.2486, 0.7467, 0.0859], ["Si", 0.5015, 0.0012, 0.0877], ["Ge", 0.7516, 0.246, 0.0868], ["Si", 0.5036, 0.4998, 0.086], ["Ge", 0.7488, 0.7475, 0.0854], ["Si", 0.1132, 0.374, 0.0425], ["Ge", 0.3808, 0.1269, 0.0435], ["Si", 0.1177, 0.8677, 0.0422], ["Ge", 0.381, 0.6227, 0.0408], ["Si", 0.6265, 0.3723, 0.0445], ["Ge", 0.8831, 0.1271, 0.0399], ["Si", 0.618, 0.8743, 0.0441], ["Ge", 0.8821, 0.6226, 0.0416], ["Si", 0.9787, 0.2752, 0.9947], ["Ge", 0.262, 0.9831, 0.003], ["Si", 0.0197, 0.7265, 0.996], ["Ge", 0.2298, 0.5093, 0.9998], ["Si", 0.5257, 0.2327, 0.0021], ["Ge", 0.7312, 0.0122, 0.0007], ["Si", 0.48, 0.7737, 0.9996], ["Ge", 0.7638, 0.4812, 0.9987], ["O", 0.3501, 0.8306, 0.8288], ["La", 0.4946, 0.2948, 0.8074], ["O", 0.8764, 0.3725, 0.978], ["La", 0.3557, 0.8367, 0.9053], ["O", 0.5309, 0.7354, 0.9545], ["O", 0.931, 0.9436, 0.8427], ["O", 0.1345, 0.6757, 0.5746], ["O", 0.7571, 0.7678, 0.4907], ["O", 0.2638, 0.3287, 0.5592], ["O", 0.6556, 0.0364, 0.6485], ["La", 0.8931, 0.6715, 0.7069], ["O", 0.9481, 0.5279, 0.8508], ["O", 0.6822, 0.0943, 0.8289], ["O", 0.9484, 0.7785, 0.9565], ["O", 0.3479, 0.6235, 0.8914], ["O", 0.5702, 0.5989, 0.767], ["La", 0.7743, 0.4159, 0.5343], ["O", 0.1442, 0.3711, 0.877], ["O", 0.1291, 0.1127, 0.4489], ["O", 0.3789, 0.6252, 0.5526], ["Ti", 0.2838, 0.6544, 0.5987], ["La", 0.8975, 0.3375, 0.744], ["La", 0.1466, 0.5835, 0.8954], ["O", 0.3688, 0.8651, 0.9882], ["La", 0.492, 0.4686, 0.9134], ["O", 0.3182, 0.2938, 0.6694], ["La", 0.0036, 0.0484, 0.7114], ["La", 0.4617, 0.966, 0.6264], ["La", 0.0232, 0.9915, 0.9123], ["La", 0.1671, 0.2629, 0.8085], ["O", 0.3289, 0.4011, 0.7795], ["O", 0.6043, 0.3145, 0.6557], ["La", 0.7951, 0.8234, 0.7977], ["O", 0.8526, 0.0099, 0.766], ["La", 0.3247, 0.1231, 0.7206], ["O", 0.8294, 0.6567, 0.6322], ["La", 0.6075, 0.4241, 0.7161], ["O", 0.4917, 0.9225, 0.5499], ["O", 0.8537, 0.1288, 0.8861], ["O", 0.7034, 0.5479, 0.9541], ["O", 0.4445, 0.9415, 0.7004], ["O", 0.4275, 0.149, 0.5851], ["La", 0.5545, 0.7387, 0.5359], ["La", 0.2589, 0.2296, 0.9166], ["O", 0.8471, 0.6112, 0.7796], ["O", 0.9056, 0.5703, 0.5489], ["O", 0.9487, 0.8771, 0.567], ["O", 0.7671, 0.0524, 0.5717], ["La", 0.9421, 0.0941, 0.5425], ["O", 0.6356, 0.5573, 0.5744], ["O", 0.0563, 0.3704, 0.6584], ["O", 0.1479, 0.8257, 0.8919], ["O", 0.8062, 0.4706, 0.6992], ["O", 0.071, 0.5405, 0.4722], ["La", 0.3058, 0.1404, 0.5264], ["La", 0.0063, 0.5294, 0.6155], ["O", 0.0861, 0.6208, 0.6795], ["La", 0.6057, 0.1103, 0.5369], ["O", 0.6353, 0.2953, 0.568], ["O", 0.3259, 0.6555, 0.7332], ["O", 0.7041, 0.3637, 0.7783], ["La", 0.1399, 0.8716, 0.8158], ["La", 0.7794, 0.2215, 0.6305], ["Ti", 0.8502, 0.0913, 0.828], ["O", 0.3078, 0.7939, 0.6291], ["O", 0.27, 0.4477, 0.9516], ["La", 0.477, 0.9876, 0.8164], ["O", 0.0376, 0.2202, 0.9531], ["La", 0.9693, 0.7344, 0.5179], ["O", 0.7599, 0.9645, 0.9495], ["La", 0.8059, 0.8966, 0.6283], ["La", 0.2606, 0.4785, 0.5117], ["O", 0.5125, 0.4873, 0.8445], ["La", 0.4603, 0.3556, 0.6102], ["La", 0.1159, 0.9097, 0.6106], ["O", 0.5011, 0.0805, 0.4714], ["O", 0.7597, 0.215, 0.4889], ["Ti", 0.0116, 0.5916, 0.7999], ["O", 0.6265, 0.1335, 0.9866], ["O", 0.7112, 0.3514, 0.8854], ["O", 0.2682, 0.2928, 0.4742], ["O", 0.9757, 0.9506, 0.4776], ["O", 0.4417, 0.2633, 0.8787], ["O", 0.4975, 0.9855, 0.8884], ["O", 0.3751, 0.8839, 0.4517], ["La", 0.211, 0.4525, 0.7053], ["O", 0.4724, 0.2877, 0.9601], ["O", 0.9349, 0.2319, 0.8158], ["La", 0.6326, 0.1496, 0.9021], ["O", 0.1484, 0.0702, 0.5603], ["O", 0.2242, 0.0273, 0.9522], ["O", 0.9998, 0.8629, 0.6715], ["O", 0.739, 0.8195, 0.7], ["O", 0.8822, 0.3927, 0.4533], ["O", 0.9073, 0.3066, 0.5729], ["La", 0.3737, 0.6054, 0.8057], ["La", 0.1567, 0.2237, 0.6241], ["O", 0.6177, 0.7839, 0.608], ["O", 0.1569, 0.643, 0.8254], ["O", 0.5687, 0.5876, 0.6657], ["O", 0.831, 0.1804, 0.7011], ["O", 0.0192, 0.7509, 0.7705], ["O", 0.1225, 0.6278, 0.9804], ["O", 0.9698, 0.0833, 0.6263], ["O", 0.5232, 0.1879, 0.7427], ["O", 0.614, 0.6209, 0.4497], ["O", 0.3327, 0.138, 0.7981], ["La", 0.9214, 0.327, 0.8873], ["O", 0.2207, 0.0403, 0.6568], ["La", 0.5387, 0.7493, 0.7187], ["La", 0.7376, 0.7549, 0.9279], ["La", 0.7154, 0.5209, 0.8272], ["O", 0.1435, 0.1083, 0.871], ["O", 0.0604, 0.4703, 0.7661], ["O", 0.45, 0.475, 0.4781], ["Ti", 0.6671, 0.6322, 0.6232], ["La", 0.2062, 0.7928, 0.7034], ["O", 0.1159, 0.2217, 0.7369], ["La", 0.6654, 0.0494, 0.7235], ["O", 0.2744, 0.5196, 0.6273], ["O", 0.6078, 0.8831, 0.7739], ["O", 0.1755, 0.9556, 0.7478], ["O", 0.7226, 0.7255, 0.8613]]}, "definitions": "The barrier for holes is the channel's valence edge less the insulator's, and that for electrons is the insulator's conduction edge less the channel's. By our own rule, the glass's valence edge passes over one filled level for every 20 anions, which in oxides usually puts it 0.2 to 0.7 eV under the highest, and with nitrogen can put it further. Its conduction edge passes over up to as many empty levels that are spread over fewer than ten atoms.", "run_times": ["r²SCAN and HSE06 on the channel's crystal in our DFT code (8 atoms): 40 s on 16 vCPUs (AMD EPYC).", "melt, quench and vibrations of the glass with PET-MAD, 6 runs (92 atoms): 1,781 to 1,910 s each on 4 vCPUs (AMD EPYC).", "r²SCAN relaxation of the glass in our DFT code, 6 runs (92 atoms): 167 to 620 s each on 16 vCPUs (AMD EPYC).", "levels of the glass in our DFT code, once with HSE06 and twice with dielectric-dependent PBE0, 6 runs (92 atoms): 241 to 458 s each on 16 vCPUs (AMD EPYC, Intel Xeon).", "melt and quench of the insulator on the channel with PET-MAD, 10 runs (211 atoms): 438 to 1,113 s each on 16 vCPUs (AMD EPYC, Intel Xeon).", "r²SCAN relaxation of the stack in our DFT code, 10 runs (211 atoms): 295 to 968 s each on 16 vCPUs (Intel Xeon)."]}